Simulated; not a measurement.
{"material": "amorphous SnO₂ on monolayer MoS₂", "family": "amorphous insulators on monolayer channels", "design": {"channel": "MoS2", "host": "Sn", "guest": "Sn", "share": 0.3, "nitrogen": 0}, "what": "one periodic stack of amorphous SnO₂ and monolayer MoS₂, with two interfaces", "formula": "Mo12Sn40H8O84S24", "method": "A stack is periodic, with one perfect trigonal prismatic sheet of 12 formula units between the two faces of a film of the insulator. The film was melted and quenched alone by the learned potential PET-MAD, with every mass set to 25 u, and four hydrogens on each face, which extra anions balance (two H₂O in an oxide). Restraints kept it within 21 Å, the anions apart, and each hydrogen on an anion near its face. That potential, with D3's dispersion, laid the sheet on the film and set the stack's height. Then r²SCAN+rVV10 relaxed its atoms for up to about eight steps at Γ, and r²SCAN at one other k-point lined up the sheet and the film's middle by the potentials at their atoms. The insulator's edges are medians over 6 cells of the glass alone, which PET-MAD quenched and r²SCAN relaxed. They are from PBE0 with 1/ε∞ of exact exchange, in one snapshot of PET-MAD's zero-point and 300 K vibrations. The sheet is cut from the 2H crystal, as r²SCAN+rVV10 relaxes that. Its edges are the free sheet's in HSE06, each moved as spin–orbit coupling moves r²SCAN's. The code is our DFT code, but for the crystal, the spin–orbit shifts and the glass's ε∞, which are VASP's.", "check_against_measurements": {"summary": "This method failed its check, against 20 barriers for holes by photoemission on MoS₂ and WS₂ of one or more layers. A change of insulator was 1.31 eV off (root mean square), where 0.5 was allowed and predicting no change gives 1.28. The values were 1.0 eV off, and the worst, one each of TiO₂ and ZnO, 2.5 eV. Three changes of channel on silica were 0.95 eV off, against 0.57. Six conduction edges by internal photoemission were from 0.4 eV too low to 1.4 eV too high. These figures are from before hydrogen was tethered to the anions in the melt. The channel's gap, which the barrier for electrons subtracts, is unchecked, as are the density, the permittivity and the bonds.", "properties": {}}, "caveats": ["The barriers rest on the dipoles of the film's faces, which the potential and the assumed amount of hydrogen set, and the standard errors leave that out. The potential feels no long-range field, and nothing keeps a film unpolarised. So a stack's barriers are for the film's middle, between faces whose own can differ by 2 eV. An insulator that is grown on a sheet may meet it quite differently, and its screening of the sheet's gap isn't included.", "A stack has a gap if r²SCAN gives it over 0.3 eV at its one k-point. The others are averaged in, and the mean is unsound if they are the majority.", "By our own rule, a cell is partly crystallised if its cations' strongest Bragg peak is over half a perfect crystal's. Glassy ones have 0.15 to 0.4 of it, and some lie between.", "The hybrid's gaps of these glasses can miss those of real films by about 2 eV either way. Silica's is 9.9 eV against a measured 8.9 (Afanas'ev and Stesmans, 2000).", "The quick quench leaves defects in some films, such as molecules of water, or silicon with under four anions."], "this_stack": {"electron_barrier_ev": -1.813, "hole_barrier_ev": 2.613, "r2scan_gap_at_one_k_point_ev": 0.523}, "mean_of_all_stacks": {"electron_barrier_ev": -1.781, "hole_barrier_ev": 2.582, "percent_with_a_gap": 81.25}, "partly_crystallised": false, "strongest_bragg_peak_of_the_cations": 0.246, "closest_pair_across_without_hydrogen": {"atoms": "S–O", "angstrom": 3.05}, "hydrogens_on_no_anion": 0, "oxygens_with_two_or_more_hydrogens": 0, "quench_ps": 15.3, "structure_from_learned_potential": {"lattice_angstrom": [[11.0, 0.0, 0.0], [-5.5, 9.526, 0.0], [0.0, 0.0, 26.386]], "sites_fractional": [["Mo", 0.1622, 0.6576, 0.0505], ["S", 0.8285, 0.325, 0.9919], ["S", 0.8299, 0.3259, 0.1099], ["Mo", 0.3296, 0.9921, 0.0496], ["S", 0.9956, 0.657, 0.9915], ["S", 0.9957, 0.6584, 0.1095], ["Mo", 0.1625, 0.1589, 0.0496], ["S", 0.8273, 0.8237, 0.9933], ["S", 0.8299, 0.8249, 0.1101], ["Mo", 0.3285, 0.4916, 0.0505], ["S", 0.9938, 0.1579, 0.9917], ["S", 0.9971, 0.1596, 0.1096], ["Mo", 0.4959, 0.8256, 0.0517], ["S", 0.162, 0.4915, 0.9915], ["S", 0.1619, 0.4912, 0.1095], ["Mo", 0.496, 0.3256, 0.0503], ["S", 0.1617, 0.9908, 0.9905], ["S", 0.1625, 0.9924, 0.1073], ["Mo", 0.6614, 0.6573, 0.0514], ["S", 0.3301, 0.3265, 0.9911], ["S", 0.3286, 0.3247, 0.109], ["Mo", 0.828, 0.9918, 0.0516], ["S", 0.4962, 0.6597, 0.9923], ["S", 0.4943, 0.6573, 0.1103], ["Mo", 0.6625, 0.1597, 0.0512], ["S", 0.3309, 0.8245, 0.992], ["S", 0.3279, 0.8261, 0.1097], ["Mo", 0.8288, 0.491, 0.0507], ["S", 0.4973, 0.1599, 0.9914], ["S", 0.4944, 0.159, 0.1093], ["Mo", 0.9956, 0.8238, 0.0501], ["S", 0.6632, 0.4927, 0.9918], ["S", 0.6619, 0.4906, 0.1098], ["Mo", 0.9951, 0.3253, 0.0506], ["S", 0.6609, 0.9928, 0.9932], ["S", 0.6622, 0.9935, 0.1106], ["Sn", 0.3427, 0.1327, 0.7924], ["O", 0.2225, 0.4328, 0.7856], ["Sn", 0.3709, 0.6075, 0.323], ["O", 0.1125, 0.4397, 0.446], ["O", 0.4834, 0.2952, 0.8287], ["O", 0.1813, 0.6002, 0.7046], ["O", 0.185, 0.0293, 0.8374], ["O", 0.2684, 0.9354, 0.427], ["O", 0.0712, 0.6531, 0.6162], ["O", 0.9242, 0.7853, 0.894], ["Sn", 0.7113, 0.165, 0.3619], ["Sn", 0.5794, 0.4883, 0.8049], ["Sn", 0.6992, 0.0716, 0.5711], ["O", 0.1682, 0.4751, 0.3543], ["Sn", 0.082, 0.8262, 0.8501], ["O", 0.5561, 0.8882, 0.6049], ["Sn", 0.3325, 0.9303, 0.5043], ["Sn", 0.3712, 0.9559, 0.3566], ["Sn", 0.8794, 0.6809, 0.736], ["Sn", 0.548, 0.9381, 0.7879], ["O", 0.3639, 0.7787, 0.4706], ["Sn", 0.7714, 0.7996, 0.8589], ["Sn", 0.6552, 0.3701, 0.6289], ["O", 0.021, 0.9552, 0.4391], ["O", 0.6687, 0.8377, 0.5132], ["O", 0.1611, 0.2382, 0.6022], ["O", 0.2561, 0.3928, 0.685], ["O", 0.802, 0.7965, 0.7], ["Sn", 0.1161, 0.2658, 0.7424], ["O", 0.2207, 0.904, 0.3049], ["Sn", 0.6587, 0.8218, 0.6543], ["Sn", 0.8406, 0.9552, 0.751], ["Sn", 0.9844, 0.7614, 0.4483], ["Sn", 0.2316, 0.101, 0.4289], ["O", 0.6323, 0.2993, 0.3723], ["O", 0.5455, 0.0665, 0.3075], ["O", 0.9026, 0.8933, 0.3359], ["O", 0.6829, 0.5279, 0.3268], ["O", 0.8099, 0.9688, 0.2182], ["O", 0.1606, 0.0016, 0.2101], ["Sn", 0.8322, 0.4962, 0.373], ["O", 0.8767, 0.3553, 0.3405], ["O", 0.4518, 0.6902, 0.6722], ["Sn", 0.0543, 0.4588, 0.2913], ["Sn", 0.5792, 0.884, 0.457], ["O", 0.9845, 0.3441, 0.6243], ["Sn", 0.2199, 0.6419, 0.4187], ["O", 0.3843, 0.5994, 0.4099], ["Sn", 0.354, 0.7479, 0.6191], ["Sn", 0.1232, 0.3886, 0.5694], ["O", 0.8113, 0.6574, 0.4047], ["O", 0.0677, 0.8011, 0.7027], ["O", 0.961, 0.3367, 0.7303], ["O", 0.3765, 0.981, 0.7683], ["O", 0.7574, 0.5002, 0.5732], ["O", 0.8162, 0.9997, 0.6134], ["O", 0.5491, 0.0013, 0.4004], ["O", 0.9951, 0.0882, 0.7004], ["O", 0.0482, 0.6564, 0.4028], ["Sn", 0.4975, 0.3378, 0.3335], ["Sn", 0.2288, 0.7861, 0.7403], ["O", 0.438, 0.2292, 0.2691], ["O", 0.9813, 0.5961, 0.3027], ["Sn", 0.0155, 0.0496, 0.6261], ["O", 0.2115, 0.0679, 0.6498], ["Sn", 0.3534, 0.5701, 0.7337], ["O", 0.2489, 0.5737, 0.2624], ["Sn", 0.7192, 0.7227, 0.3511], ["O", 0.6887, 0.8733, 0.8058], ["O", 0.7671, 0.5288, 0.7833], ["Sn", 0.996, 0.4786, 0.6733], ["Sn", 0.9333, 0.1148, 0.2655], ["Sn", 0.9077, 0.0267, 0.391], ["O", 0.8234, 0.0828, 0.3297], ["O", 0.6563, 0.6734, 0.6109], ["O", 0.8318, 0.5064, 0.6816], ["O", 0.3805, 0.7491, 0.7693], ["O", 0.1104, 0.1849, 0.3987], ["O", 0.3077, 0.1065, 0.5034], ["O", 0.1204, 0.1655, 0.2884], ["O", 0.2697, 0.2067, 0.7401], ["O", 0.8607, 0.6991, 0.5104], ["O", 0.2881, 0.5782, 0.5795], ["O", 0.3246, 0.7562, 0.3558], ["Sn", 0.8602, 0.2658, 0.7957], ["Sn", 0.3378, 0.274, 0.6595], ["O", 0.5284, 0.5698, 0.7498], ["O", 0.6632, 0.2006, 0.6118], ["O", 0.1146, 0.7621, 0.5031], ["O", 0.3172, 0.8637, 0.6707], ["O", 0.0669, 0.7067, 0.7901], ["O", 0.365, 0.3082, 0.4409], ["O", 0.9998, 0.874, 0.5973], ["Sn", 0.3809, 0.3237, 0.5219], ["O", 0.3738, 0.4192, 0.3427], ["O", 0.8298, 0.1512, 0.4238], ["O", 0.8242, 0.4237, 0.4453], ["O", 0.6724, 0.9507, 0.7156], ["O", 0.6143, 0.6072, 0.8648], ["O", 0.3045, 0.8832, 0.5774], ["Sn", 0.6771, 0.6693, 0.5386], ["O", 0.9505, 0.1416, 0.7925], ["O", 0.9399, 0.3931, 0.8526], ["O", 0.7685, 0.9477, 0.9011], ["Sn", 0.9585, 0.6122, 0.5522], ["O", 0.2114, 0.3409, 0.5108], ["O", 0.453, 0.3203, 0.5922], ["O", 0.8748, 0.1867, 0.5293], ["O", 0.4804, 0.9189, 0.8599], ["Sn", 0.9122, 0.3229, 0.4727], ["O", 0.3364, 0.1363, 0.3601], ["O", 0.007, 0.4675, 0.5303], ["O", 0.961, 0.2981, 0.2445], ["O", 0.9037, 0.8349, 0.7932], ["O", 0.6617, 0.1482, 0.791], ["O", 0.534, 0.5101, 0.5024], ["O", 0.7097, 0.8563, 0.4077], ["O", 0.2018, 0.787, 0.8944], ["O", 0.5726, 0.7217, 0.308], ["O", 0.5578, 0.0194, 0.5085], ["Sn", 0.2356, 0.078, 0.2779], ["Sn", 0.1598, 0.8711, 0.6318], ["Sn", 0.2508, 0.3896, 0.4105], ["O", 0.5272, 0.3285, 0.6868], ["H", 0.735, 0.894, 0.2376], ["H", 0.5273, 0.127, 0.2848], ["H", 0.1631, 0.916, 0.2053], ["H", 0.0556, 0.6947, 0.304], ["H", 0.0362, 0.4614, 0.8445], ["H", 0.299, 0.8309, 0.882], ["H", 0.8499, 0.9947, 0.9226], ["H", 0.5577, 0.9397, 0.8823]]}, "structure_after_r2scan": {"lattice_angstrom": [[11.0, 0.0, 0.0], [-5.5, 9.526, 0.0], [0.0, 0.0, 26.386]], "sites_fractional": [["Mo", 0.1155, 0.5967, 0.0667], ["S", 0.7817, 0.2629, 0.0075], ["S", 0.7821, 0.2633, 0.126], ["Mo", 0.2823, 0.9293, 0.0668], ["S", 0.9486, 0.5963, 0.0073], ["S", 0.9484, 0.5963, 0.1258], ["Mo", 0.1158, 0.0967, 0.0667], ["S", 0.7812, 0.7624, 0.0075], ["S", 0.7817, 0.7629, 0.1258], ["Mo", 0.2818, 0.4297, 0.0669], ["S", 0.9491, 0.0969, 0.0079], ["S", 0.9485, 0.0971, 0.1254], ["Mo", 0.4483, 0.7629, 0.067], ["S", 0.1157, 0.4303, 0.0075], ["S", 0.1153, 0.4303, 0.126], ["Mo", 0.4485, 0.263, 0.0669], ["S", 0.1156, 0.9294, 0.0075], ["S", 0.1147, 0.9286, 0.1254], ["Mo", 0.6151, 0.5962, 0.0668], ["S", 0.2822, 0.2633, 0.0076], ["S", 0.2821, 0.2632, 0.126], ["Mo", 0.7812, 0.9293, 0.0668], ["S", 0.4484, 0.5963, 0.0077], ["S", 0.4485, 0.5961, 0.1261], ["Mo", 0.6152, 0.0963, 0.0669], ["S", 0.2825, 0.7631, 0.0077], ["S", 0.2818, 0.7628, 0.1262], ["Mo", 0.7819, 0.4296, 0.0667], ["S", 0.4486, 0.0962, 0.0076], ["S", 0.4485, 0.0962, 0.1261], ["Mo", 0.9478, 0.7623, 0.0664], ["S", 0.615, 0.4295, 0.0076], ["S", 0.6153, 0.4296, 0.126], ["Mo", 0.9488, 0.2641, 0.0667], ["S", 0.6143, 0.9294, 0.0077], ["S", 0.6148, 0.9294, 0.1259], ["Sn", 0.3609, 0.142, 0.7923], ["O", 0.243, 0.4488, 0.7762], ["Sn", 0.3741, 0.6151, 0.3215], ["O", 0.125, 0.4694, 0.4459], ["O", 0.5076, 0.3104, 0.8228], ["O", 0.2048, 0.6204, 0.6976], ["O", 0.2056, 0.0338, 0.8371], ["O", 0.2881, 0.9625, 0.4239], ["O", 0.0905, 0.6771, 0.6115], ["O", 0.9375, 0.7845, 0.8881], ["Sn", 0.7161, 0.1777, 0.3555], ["Sn", 0.6, 0.5005, 0.796], ["Sn", 0.7165, 0.0865, 0.5619], ["O", 0.1739, 0.4953, 0.354], ["Sn", 0.1038, 0.8294, 0.8494], ["O", 0.5755, 0.9122, 0.6003], ["Sn", 0.3455, 0.9468, 0.4991], ["Sn", 0.3751, 0.9727, 0.3513], ["Sn", 0.9047, 0.7037, 0.7314], ["Sn", 0.5715, 0.9559, 0.7826], ["O", 0.3703, 0.7942, 0.4646], ["Sn", 0.792, 0.8125, 0.854], ["Sn", 0.682, 0.3892, 0.6241], ["O", 0.0356, 0.9667, 0.4247], ["O", 0.6679, 0.8459, 0.5073], ["O", 0.1697, 0.25, 0.577], ["O", 0.2782, 0.3984, 0.6761], ["O", 0.8181, 0.8111, 0.6955], ["Sn", 0.135, 0.2812, 0.7337], ["O", 0.2242, 0.933, 0.3], ["Sn", 0.6816, 0.8462, 0.6486], ["Sn", 0.8634, 0.9727, 0.7453], ["Sn", 0.9879, 0.774, 0.4417], ["Sn", 0.2427, 0.1218, 0.4297], ["O", 0.641, 0.3164, 0.3664], ["O", 0.545, 0.0832, 0.3018], ["O", 0.9061, 0.9079, 0.3258], ["O", 0.6906, 0.5454, 0.3199], ["O", 0.7855, 0.9531, 0.2216], ["O", 0.0931, 0.0695, 0.2283], ["Sn", 0.8417, 0.5139, 0.3643], ["O", 0.8799, 0.3659, 0.3333], ["O", 0.4728, 0.7098, 0.6651], ["Sn", 0.0613, 0.4572, 0.2881], ["Sn", 0.584, 0.8919, 0.4486], ["O", 0.0202, 0.3633, 0.62], ["Sn", 0.2244, 0.6602, 0.4118], ["O", 0.4005, 0.6272, 0.4073], ["Sn", 0.3741, 0.772, 0.614], ["Sn", 0.1406, 0.4168, 0.5589], ["O", 0.8154, 0.6709, 0.3983], ["O", 0.0928, 0.827, 0.6988], ["O", 0.9826, 0.3552, 0.7226], ["O", 0.3978, 0.9972, 0.7636], ["O", 0.7785, 0.5279, 0.5705], ["O", 0.8367, 0.0203, 0.6051], ["O", 0.5553, 0.0146, 0.3936], ["O", 0.0157, 0.1051, 0.6914], ["O", 0.0577, 0.6806, 0.3939], ["Sn", 0.506, 0.3597, 0.3307], ["Sn", 0.2519, 0.8039, 0.7356], ["O", 0.4161, 0.2568, 0.2669], ["O", 0.9896, 0.6002, 0.2947], ["Sn", 0.0402, 0.0801, 0.6153], ["O", 0.2365, 0.0994, 0.6398], ["Sn", 0.3741, 0.5862, 0.7252], ["O", 0.256, 0.5696, 0.2595], ["Sn", 0.7278, 0.7436, 0.3463], ["O", 0.7168, 0.8998, 0.802], ["O", 0.7901, 0.5463, 0.7763], ["Sn", 0.0193, 0.4984, 0.6659], ["Sn", 0.9335, 0.1022, 0.262], ["Sn", 0.9346, 0.0613, 0.3802], ["O", 0.813, 0.085, 0.3233], ["O", 0.6773, 0.6973, 0.6061], ["O", 0.8567, 0.5268, 0.6761], ["O", 0.4064, 0.7662, 0.7621], ["O", 0.1215, 0.2153, 0.4155], ["O", 0.3093, 0.1171, 0.5048], ["O", 0.0892, 0.1679, 0.3166], ["O", 0.2877, 0.2139, 0.738], ["O", 0.8736, 0.7242, 0.5055], ["O", 0.3033, 0.6044, 0.5735], ["O", 0.3299, 0.7739, 0.3489], ["Sn", 0.8823, 0.2857, 0.7882], ["Sn", 0.3774, 0.2889, 0.6648], ["O", 0.5372, 0.5601, 0.737], ["O", 0.6911, 0.2255, 0.6006], ["O", 0.1251, 0.7802, 0.4962], ["O", 0.3391, 0.8876, 0.6661], ["O", 0.0894, 0.7231, 0.7848], ["O", 0.39, 0.3235, 0.4418], ["O", 0.0221, 0.8969, 0.5924], ["Sn", 0.3914, 0.3342, 0.5243], ["O", 0.3807, 0.4351, 0.3467], ["O", 0.8455, 0.1792, 0.4149], ["O", 0.8405, 0.4522, 0.4379], ["O", 0.6956, 0.9704, 0.7102], ["O", 0.6271, 0.6243, 0.8528], ["O", 0.3203, 0.9032, 0.5723], ["Sn", 0.6876, 0.6855, 0.5339], ["O", 0.9742, 0.1612, 0.7847], ["O", 0.9603, 0.4126, 0.8449], ["O", 0.7761, 0.939, 0.9027], ["Sn", 0.9766, 0.6414, 0.5481], ["O", 0.2622, 0.4048, 0.5022], ["O", 0.4756, 0.3429, 0.594], ["O", 0.8901, 0.2049, 0.5202], ["O", 0.4983, 0.9376, 0.8532], ["Sn", 0.9203, 0.3437, 0.4656], ["O", 0.3417, 0.1576, 0.3594], ["O", 0.0064, 0.4818, 0.5276], ["O", 0.9817, 0.2943, 0.2419], ["O", 0.9257, 0.8539, 0.7874], ["O", 0.6843, 0.1659, 0.7837], ["O", 0.5544, 0.5134, 0.5023], ["O", 0.7306, 0.8819, 0.4028], ["O", 0.2231, 0.7842, 0.8902], ["O", 0.5738, 0.7333, 0.3056], ["O", 0.5707, 0.0337, 0.5011], ["Sn", 0.224, 0.1099, 0.2893], ["Sn", 0.1807, 0.8963, 0.6281], ["Sn", 0.277, 0.4187, 0.4209], ["O", 0.5647, 0.3304, 0.6861], ["H", 0.7043, 0.8969, 0.2429], ["H", 0.5279, 0.1358, 0.2759], ["H", 0.0711, 0.9899, 0.2064], ["H", 0.0618, 0.6992, 0.2942], ["H", 0.0602, 0.4743, 0.8395], ["H", 0.3211, 0.8347, 0.8782], ["H", 0.8405, 0.963, 0.9307], ["H", 0.5699, 0.9529, 0.8777]]}, "definitions": "The barrier for holes is the channel's valence edge less the insulator's, and that for electrons is the insulator's conduction edge less the channel's. By our own rule, the glass's valence edge passes over one filled level for every 20 anions, which in oxides usually puts it 0.2 to 0.7 eV under the highest, and with nitrogen can put it further. Its conduction edge passes over up to as many empty levels that are spread over fewer than ten atoms.", "run_times": ["r²SCAN and HSE06 on the channel in our DFT code, 2 runs (3 to 12 atoms): 8 to 30 s each on 16 vCPUs (AMD EPYC, Intel Xeon).", "melt, quench and vibrations of the glass with PET-MAD, 6 runs (111 atoms): 838 to 2,584 s each on 4 vCPUs (AMD EPYC, Intel Xeon).", "r²SCAN relaxation of the glass in our DFT code, 6 runs (111 atoms): 96 to 337 s each on 16 vCPUs (AMD EPYC).", "levels of the glass in our DFT code, once with HSE06 and twice with dielectric-dependent PBE0, 6 runs (111 atoms): 281 to 1,157 s each on 16 vCPUs (AMD EPYC, Intel Xeon).", "melt and quench of the film with PET-MAD, 16 runs (132 atoms): 1,699 to 2,839 s each on 4 vCPUs (AMD EPYC).", "relaxation of the sheet on the film with PET-MAD and D3, 16 runs (168 atoms): 515 to 699 s each on 4 vCPUs (AMD EPYC).", "r²SCAN+rVV10 relaxation of the stack in our DFT code, 16 runs (168 atoms): 71 to 121 s each on 16 vCPUs (AMD EPYC, Intel Xeon)."]}